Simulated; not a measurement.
{"material": "amorphous Al₀.₉Sm₀.₁O₁.₅ on GaN", "family": "amorphous insulators on GaN and silicon carbide", "design": {"channel": "GaN", "host": "Al", "guest": "Sm", "share": 0.1, "nitrogen": 0}, "what": "one periodic stack of amorphous Al₀.₉Sm₀.₁O₁.₅ and GaN(0001), with two interfaces", "formula": "Al45Ga120Sm5H18N120O84", "method": "Quenched from the melt with the learned potential PET-MAD, and partly relaxed in r²SCAN (our DFT code) with the channel's inner planes held. The barriers use this stack's line-up, HSE06 edges for the channel, and dielectric-dependent PBE0 edges for the vibrating glass. The channel is two mirrored halves, whose backs are capped with hydrogen and face each other across a gap.", "check_against_measurements": {"summary": "Barriers for holes were compared with 18 photoemission values from three groups, mostly of simple oxides on GaN. A change of insulator within one group's values was 0.63 eV off, against 1.03 eV for predicting no change, but among the metal oxides alone it was hardly better than predicting no change. Barriers for electrons failed the same check (1.6 eV off, no better than no change), and oxynitrides, the interface's own dipole and the other properties are unchecked.", "properties": {"barrier for holes": {"bar": "missed, with an error in a change of 0.63 eV, where 0.5 was allowed and predicting no change gives 1.03", "least_change_taken_as_resolved": "0.65 eV"}}, "failed": {"barrier for electrons": "an error in a change of 1.63 eV, against a bar of 0.50 and 1.60 for predicting no change"}}, "known_limit": "Against 12 measured cases on GaN and SiC, ten of this method's conduction edges were within about 0.8 eV, as often high as low. MgO's was about 3 eV too low, and that of an oxide of Al and Ti 1.5 eV too high. So a change in the barrier for electrons between insulators was no better than predicting none. Where our DFT code holds a lanthanide's 4f shell in the core, it uses pslibrary's PAW files with an added f projector. That projector was set by agreement with VASP, so a repeat in VASP isn't wholly independent.", "caveats": ["The learned potential treated Sm as Y. DFT has Sm with its 4f shell in the core, so the edges leave out any 4f levels.", "By our own rule, a cell is partly crystallised if its cations' strongest Bragg peak is over half a perfect crystal's. Glassy ones have 0.15 to 0.4 of it, and some lie between.", "The hybrid's gaps of these glasses can miss those of real films by about 2 eV either way. Silica's is 9.9 eV against a measured 8.9 (Afanas'ev and Stesmans, 2000), and MgO's barriers on GaN are 2.3 eV for holes and 0.1 for electrons, against a measured 1.2 and 2.8 (Supardan and colleagues, 2019)."], "against_photoemission": "This very pair wasn't compared. In the check's Al₂O₃ on GaN, the insulator's conduction edge over the channel's valence edge is 0.13 eV above the median of 3 series of measurements (whose values span 0.8 eV), and the barrier for holes is within 0.1 eV of the median of 2 series of measurements (whose values span 0.8 eV). This design may miss by another amount.", "quench_ps": 13.8, "partly_crystallised": false, "strongest_bragg_peak_of_the_cations": 0.176, "barriers_ev": {"electrons": 2.099, "holes": 1.84}, "r2scan_gap_at_one_k_point_ev": 2.407, "largest_force_left_ev_angstrom": 0.073, "structure_from_learned_potential": {"lattice_angstrom": [[9.567, 5.524, 0.0], [-9.567, 5.524, 0.0], [0.0, 0.0, 46.009]], "sites_fractional": [["Ga", 0.0052, 0.5032, 0.6088], ["Ga", 0.1725, 0.832, 0.6115], ["Ga", 0.0062, 0.0037, 0.6077], ["Ga", 0.1681, 0.3362, 0.6101], ["Ga", 0.3373, 0.6692, 0.6105], ["Ga", 0.3301, 0.1689, 0.6089], ["Ga", 0.5034, 0.4988, 0.6106], ["Ga", 0.6754, 0.834, 0.6096], ["Ga", 0.51, 0.0167, 0.6103], ["Ga", 0.6795, 0.3405, 0.6071], ["Ga", 0.8355, 0.6678, 0.6091], ["Ga", 0.8326, 0.1617, 0.6101], ["N", 0.1727, 0.669, 0.5954], ["N", 0.3358, 0.0028, 0.597], ["N", 0.1688, 0.1711, 0.5941], ["N", 0.3388, 0.5029, 0.5966], ["N", 0.5072, 0.8416, 0.5988], ["N", 0.5041, 0.3327, 0.5967], ["N", 0.6667, 0.6643, 0.5955], ["N", 0.8372, 0.9991, 0.5946], ["N", 0.6748, 0.1719, 0.5943], ["N", 0.8429, 0.508, 0.5939], ["N", 0.0062, 0.8344, 0.597], ["N", 0.9983, 0.3323, 0.5967], ["Ga", 0.1674, 0.6672, 0.5534], ["Ga", 0.3334, 0.0, 0.5539], ["Ga", 0.1668, 0.1675, 0.5526], ["Ga", 0.3341, 0.5003, 0.5539], ["Ga", 0.5011, 0.8346, 0.5545], ["Ga", 0.5003, 0.3334, 0.5536], ["Ga", 0.6664, 0.666, 0.5533], ["Ga", 0.8337, 0.0, 0.5529], ["Ga", 0.6679, 0.1669, 0.5526], ["Ga", 0.8351, 0.5014, 0.5524], ["Ga", 0.0011, 0.8331, 0.5538], ["Ga", 0.9994, 0.3328, 0.5538], ["N", 0.0, 0.5, 0.5395], ["N", 0.1667, 0.8333, 0.5395], ["N", 0.0, 0.0, 0.5395], ["N", 0.1667, 0.3333, 0.5395], ["N", 0.3333, 0.6667, 0.5395], ["N", 0.3333, 0.1667, 0.5395], ["N", 0.5, 0.5, 0.5395], ["N", 0.6667, 0.8333, 0.5395], ["N", 0.5, 0.0, 0.5395], ["N", 0.6667, 0.3333, 0.5395], ["N", 0.8333, 0.6667, 0.5395], ["N", 0.8333, 0.1667, 0.5395], ["Ga", 0.0, 0.5, 0.4969], ["Ga", 0.1667, 0.8333, 0.4969], ["Ga", 0.0, 0.0, 0.4969], ["Ga", 0.1667, 0.3333, 0.4969], ["Ga", 0.3333, 0.6667, 0.4969], ["Ga", 0.3333, 0.1667, 0.4969], ["Ga", 0.5, 0.5, 0.4969], ["Ga", 0.6667, 0.8333, 0.4969], ["Ga", 0.5, 0.0, 0.4969], ["Ga", 0.6667, 0.3333, 0.4969], ["Ga", 0.8333, 0.6667, 0.4969], ["Ga", 0.8333, 0.1667, 0.4969], ["N", 0.1667, 0.6667, 0.483], ["N", 0.3333, 1.0, 0.483], ["N", 0.1667, 0.1667, 0.483], ["N", 0.3333, 0.5, 0.483], ["N", 0.5, 0.8333, 0.483], ["N", 0.5, 0.3333, 0.483], ["N", 0.6667, 0.6667, 0.483], ["N", 0.8333, 1.0, 0.483], ["N", 0.6667, 0.1667, 0.483], ["N", 0.8333, 0.5, 0.483], ["N", 0.0, 0.8333, 0.483], ["N", 1.0, 0.3333, 0.483], ["Ga", 0.1667, 0.6667, 0.4405], ["Ga", 0.3333, 1.0, 0.4405], ["Ga", 0.1667, 0.1667, 0.4405], ["Ga", 0.3333, 0.5, 0.4405], ["Ga", 0.5, 0.8333, 0.4405], ["Ga", 0.5, 0.3333, 0.4405], ["Ga", 0.6667, 0.6667, 0.4405], ["Ga", 0.8333, 1.0, 0.4405], ["Ga", 0.6667, 0.1667, 0.4405], ["Ga", 0.8333, 0.5, 0.4405], ["Ga", 0.0, 0.8333, 0.4405], ["Ga", 1.0, 0.3333, 0.4405], ["N", 0.0, 0.5, 0.4266], ["N", 0.1667, 0.8333, 0.4266], ["N", 0.0, 0.0, 0.4266], ["N", 0.1667, 0.3333, 0.4266], ["N", 0.3333, 0.6667, 0.4266], ["N", 0.3333, 0.1667, 0.4266], ["N", 0.5, 0.5, 0.4266], ["N", 0.6667, 0.8333, 0.4266], ["N", 0.5, 0.0, 0.4266], ["N", 0.6667, 0.3333, 0.4266], ["N", 0.8333, 0.6667, 0.4266], ["N", 0.8333, 0.1667, 0.4266], ["Ga", 0.0, 0.5, 0.384], ["Ga", 0.1667, 0.8333, 0.384], ["Ga", 0.0, 0.0, 0.384], ["Ga", 0.1667, 0.3333, 0.384], ["Ga", 0.3333, 0.6667, 0.384], ["Ga", 0.3333, 0.1667, 0.384], ["Ga", 0.5, 0.5, 0.384], ["Ga", 0.6667, 0.8333, 0.384], ["Ga", 0.5, 0.0, 0.384], ["Ga", 0.6667, 0.3333, 0.384], ["Ga", 0.8333, 0.6667, 0.384], ["Ga", 0.8333, 0.1667, 0.384], ["N", 0.1667, 0.6667, 0.3701], ["N", 0.3333, 1.0, 0.3701], ["N", 0.1667, 0.1667, 0.3701], ["N", 0.3333, 0.5, 0.3701], ["N", 0.5, 0.8333, 0.3701], ["N", 0.5, 0.3333, 0.3701], ["N", 0.6667, 0.6667, 0.3701], ["N", 0.8333, 1.0, 0.3701], ["N", 0.6667, 0.1667, 0.3701], ["N", 0.8333, 0.5, 0.3701], ["N", 0.0, 0.8333, 0.3701], ["N", 1.0, 0.3333, 0.3701], ["H", 0.3333, 1.0, 0.3479], ["H", 0.1667, 0.1667, 0.3479], ["H", 0.3333, 0.5, 0.3479], ["H", 0.5, 0.8333, 0.3479], ["H", 0.6667, 0.6667, 0.3479], ["H", 0.6667, 0.1667, 0.3479], ["H", 0.8333, 0.5, 0.3479], ["H", 0.0, 0.8333, 0.3479], ["H", 1.0, 0.3333, 0.3479], ["Ga", 0.0028, 0.4936, 0.9986], ["Ga", 0.1625, 0.8204, 0.0024], ["Ga", 0.0024, 0.9935, 0.0031], ["Ga", 0.1723, 0.3337, 0.0014], ["Ga", 0.3317, 0.6613, 0.9994], ["Ga", 0.3309, 0.1633, 0.0006], ["Ga", 0.5043, 0.5019, 0.0021], ["Ga", 0.6694, 0.8319, 0.9997], ["Ga", 0.496, 0.996, 0.9982], ["Ga", 0.662, 0.3273, 0.9985], ["Ga", 0.8382, 0.6655, 0.0007], ["Ga", 0.8237, 0.1595, 0.9979], ["N", 0.1646, 0.656, 0.0158], ["N", 0.329, 0.9944, 0.0132], ["N", 0.1669, 0.1653, 0.0153], ["N", 0.3375, 0.4991, 0.0148], ["N", 0.5017, 0.8323, 0.0125], ["N", 0.5002, 0.3309, 0.0141], ["N", 0.6714, 0.6681, 0.0146], ["N", 0.8344, 0.9993, 0.013], ["N", 0.6617, 0.1632, 0.0136], ["N", 0.8326, 0.4932, 0.0116], ["N", 0.9997, 0.8265, 0.0164], ["N", 0.9955, 0.3236, 0.0126], ["Ga", 0.1663, 0.6647, 0.057], ["Ga", 0.3331, 0.9994, 0.0561], ["Ga", 0.1673, 0.167, 0.0571], ["Ga", 0.3339, 0.5004, 0.0568], ["Ga", 0.5001, 0.8333, 0.0556], ["Ga", 0.5005, 0.333, 0.0565], ["Ga", 0.6678, 0.6676, 0.0567], ["Ga", 0.8332, 0.0005, 0.0561], ["Ga", 0.666, 0.1663, 0.0559], ["Ga", 0.8336, 0.4988, 0.0555], ["Ga", 1.0, 0.8321, 0.0577], ["Ga", 0.9988, 0.3317, 0.0557], ["N", 0.0, 0.5, 0.0704], ["N", 0.1667, 0.8333, 0.0704], ["N", 0.0, 0.0, 0.0704], ["N", 0.1667, 0.3333, 0.0704], ["N", 0.3333, 0.6667, 0.0704], ["N", 0.3333, 0.1667, 0.0704], ["N", 0.5, 0.5, 0.0704], ["N", 0.6667, 0.8333, 0.0704], ["N", 0.5, 0.0, 0.0704], ["N", 0.6667, 0.3333, 0.0704], ["N", 0.8333, 0.6667, 0.0704], ["N", 0.8333, 0.1667, 0.0704], ["Ga", 0.0, 0.5, 0.1129], ["Ga", 0.1667, 0.8333, 0.1129], ["Ga", 0.0, 0.0, 0.1129], ["Ga", 0.1667, 0.3333, 0.1129], ["Ga", 0.3333, 0.6667, 0.1129], ["Ga", 0.3333, 0.1667, 0.1129], ["Ga", 0.5, 0.5, 0.1129], ["Ga", 0.6667, 0.8333, 0.1129], ["Ga", 0.5, 0.0, 0.1129], ["Ga", 0.6667, 0.3333, 0.1129], ["Ga", 0.8333, 0.6667, 0.1129], ["Ga", 0.8333, 0.1667, 0.1129], ["N", 0.1667, 0.6667, 0.1268], ["N", 0.3333, 1.0, 0.1268], ["N", 0.1667, 0.1667, 0.1268], ["N", 0.3333, 0.5, 0.1268], ["N", 0.5, 0.8333, 0.1268], ["N", 0.5, 0.3333, 0.1268], ["N", 0.6667, 0.6667, 0.1268], ["N", 0.8333, 1.0, 0.1268], ["N", 0.6667, 0.1667, 0.1268], ["N", 0.8333, 0.5, 0.1268], ["N", 0.0, 0.8333, 0.1268], ["N", 1.0, 0.3333, 0.1268], ["Ga", 0.1667, 0.6667, 0.1693], ["Ga", 0.3333, 1.0, 0.1693], ["Ga", 0.1667, 0.1667, 0.1693], ["Ga", 0.3333, 0.5, 0.1693], ["Ga", 0.5, 0.8333, 0.1693], ["Ga", 0.5, 0.3333, 0.1693], ["Ga", 0.6667, 0.6667, 0.1693], ["Ga", 0.8333, 1.0, 0.1693], ["Ga", 0.6667, 0.1667, 0.1693], ["Ga", 0.8333, 0.5, 0.1693], ["Ga", 0.0, 0.8333, 0.1693], ["Ga", 1.0, 0.3333, 0.1693], ["N", 0.0, 0.5, 0.1833], ["N", 0.1667, 0.8333, 0.1833], ["N", 0.0, 0.0, 0.1833], ["N", 0.1667, 0.3333, 0.1833], ["N", 0.3333, 0.6667, 0.1833], ["N", 0.3333, 0.1667, 0.1833], ["N", 0.5, 0.5, 0.1833], ["N", 0.6667, 0.8333, 0.1833], ["N", 0.5, 0.0, 0.1833], ["N", 0.6667, 0.3333, 0.1833], ["N", 0.8333, 0.6667, 0.1833], ["N", 0.8333, 0.1667, 0.1833], ["Ga", 0.0, 0.5, 0.2258], ["Ga", 0.1667, 0.8333, 0.2258], ["Ga", 0.0, 0.0, 0.2258], ["Ga", 0.1667, 0.3333, 0.2258], ["Ga", 0.3333, 0.6667, 0.2258], ["Ga", 0.3333, 0.1667, 0.2258], ["Ga", 0.5, 0.5, 0.2258], ["Ga", 0.6667, 0.8333, 0.2258], ["Ga", 0.5, 0.0, 0.2258], ["Ga", 0.6667, 0.3333, 0.2258], ["Ga", 0.8333, 0.6667, 0.2258], ["Ga", 0.8333, 0.1667, 0.2258], ["N", 0.1667, 0.6667, 0.2397], ["N", 0.3333, 1.0, 0.2397], ["N", 0.1667, 0.1667, 0.2397], ["N", 0.3333, 0.5, 0.2397], ["N", 0.5, 0.8333, 0.2397], ["N", 0.5, 0.3333, 0.2397], ["N", 0.6667, 0.6667, 0.2397], ["N", 0.8333, 1.0, 0.2397], ["N", 0.6667, 0.1667, 0.2397], ["N", 0.8333, 0.5, 0.2397], ["N", 0.0, 0.8333, 0.2397], ["N", 1.0, 0.3333, 0.2397], ["H", 0.3333, 1.0, 0.2619], ["H", 0.1667, 0.1667, 0.2619], ["H", 0.3333, 0.5, 0.2619], ["H", 0.5, 0.8333, 0.2619], ["H", 0.6667, 0.6667, 0.2619], ["H", 0.6667, 0.1667, 0.2619], ["H", 0.8333, 0.5, 0.2619], ["H", 0.0, 0.8333, 0.2619], ["H", 1.0, 0.3333, 0.2619], ["O", 0.3339, 0.4117, 0.8721], ["O", 0.4365, 0.6526, 0.7543], ["O", 0.4647, 0.0359, 0.7824], ["O", 0.2507, 0.7681, 0.7508], ["O", 0.0627, 0.9843, 0.9661], ["O", 0.2617, 0.6451, 0.7022], ["Al", 0.201, 0.1758, 0.803], ["O", 0.0196, 0.4642, 0.9585], ["O", 0.3325, 0.2067, 0.961], ["O", 0.3207, 0.1823, 0.7726], ["Al", 0.5484, 0.3624, 0.8339], ["O", 0.6208, 0.5078, 0.8569], ["O", 0.1474, 0.1453, 0.9104], ["O", 0.0173, 0.5373, 0.6492], ["Al", 0.1465, 0.1532, 0.9491], ["Al", 0.3995, 0.3324, 0.6713], ["Al", 0.3197, 0.8634, 0.7842], ["O", 0.2548, 0.6676, 0.8583], ["Al", 0.972, 0.3697, 0.7595], ["O", 0.731, 0.9657, 0.6953], ["O", 0.3057, 0.6467, 0.9614], ["O", 0.8733, 0.4704, 0.8713], ["Al", 0.8472, 0.9818, 0.6655], ["O", 0.8138, 0.6415, 0.649], ["O", 0.498, 0.0736, 0.9066], ["Al", 0.9469, 0.2301, 0.8212], ["O", 0.7777, 0.4398, 0.6977], ["Al", 0.6959, 0.6758, 0.9458], ["O", 0.661, 0.8446, 0.7862], ["O", 0.2614, 0.2712, 0.6967], ["O", 0.8926, 0.2756, 0.7904], ["O", 0.0426, 0.6193, 0.9113], ["Al", 0.9386, 0.4365, 0.9044], ["O", 0.1218, 0.0283, 0.8303], ["O", 0.6035, 0.3405, 0.7998], ["O", 0.7637, 0.2792, 0.9081], ["O", 0.8723, 0.043, 0.8161], ["Sm", 0.6579, 0.7272, 0.735], ["O", 0.2171, 0.9653, 0.716], ["O", 0.7348, 0.9609, 0.9054], ["O", 0.7439, 0.121, 0.9587], ["Al", 0.1672, 0.6457, 0.9432], ["Al", 0.4847, 0.7054, 0.7906], ["O", 0.9963, 0.0988, 0.6964], ["O", 0.7426, 0.3743, 0.645], ["Al", 0.0308, 0.8322, 0.9454], ["O", 0.5836, 0.886, 0.8494], ["O", 0.711, 0.5673, 0.7516], ["Al", 0.8706, 0.5341, 0.6655], ["Sm", 0.8497, 0.6618, 0.8789], ["Al", 0.7559, 0.3016, 0.7252], ["O", 0.5193, 0.6816, 0.8785], ["O", 0.8781, 0.4582, 0.7478], ["O", 0.5834, 0.248, 0.8567], ["O", 0.055, 0.3775, 0.9075], ["Al", 0.3046, 0.4148, 0.8349], ["Al", 0.3655, 0.942, 0.9297], ["O", 0.8248, 0.8387, 0.8598], ["O", 0.6742, 0.1747, 0.697], ["O", 0.8542, 0.6979, 0.9605], ["O", 0.1471, 0.4634, 0.7545], ["Al", 0.2712, 0.6185, 0.7404], ["Al", 0.2978, 0.2618, 0.8917], ["Al", 0.6381, 0.0329, 0.6741], ["Al", 0.1831, 0.7182, 0.885], ["Al", 0.2064, 0.9241, 0.8361], ["Al", 0.8742, 0.9649, 0.7807], ["O", 0.1194, 0.8311, 0.8688], ["O", 0.519, 0.4902, 0.6521], ["Al", 0.491, 0.3473, 0.9471], ["O", 0.2004, 0.828, 0.6518], ["O", 0.0064, 0.0236, 0.6476], ["O", 0.1336, 0.2932, 0.8222], ["O", 0.7786, 0.6876, 0.7015], ["O", 0.1628, 0.3289, 0.6489], ["Al", 0.5241, 0.5261, 0.8863], ["O", 0.6258, 0.2811, 0.7497], ["O", 0.2969, 0.775, 0.9153], ["O", 0.8084, 0.2025, 0.8452], ["O", 0.8767, 0.2353, 0.7323], ["O", 0.1183, 0.7543, 0.9643], ["Al", 0.7535, 0.2904, 0.8682], ["Al", 0.1361, 0.9779, 0.8971], ["Al", 0.8604, 0.0787, 0.7197], ["O", 0.1913, 0.3314, 0.9611], ["O", 0.6213, 0.3026, 0.9571], ["O", 0.5435, 0.0977, 0.6485], ["Al", 0.4202, 0.7179, 0.6817], ["O", 0.48, 0.013, 0.9588], ["Al", 0.6787, 0.8499, 0.8765], ["O", 0.3135, 0.6583, 0.6501], ["O", 0.2947, 0.172, 0.6491], ["O", 0.4885, 0.2577, 0.6871], ["O", 0.0618, 0.1052, 0.7754], ["Al", 0.4448, 0.0956, 0.8716], ["O", 0.5388, 0.668, 0.6926], ["O", 0.5537, 0.5181, 0.9623], ["O", 0.9866, 0.7459, 0.7483], ["O", 0.4687, 0.8951, 0.6831], ["O", 0.3833, 0.984, 0.8419], ["O", 0.967, 0.845, 0.9105], ["Al", 0.9788, 0.7354, 0.7873], ["Sm", 0.3477, 0.0161, 0.6764], ["Al", 0.6723, 0.6576, 0.6694], ["O", 0.2145, 0.953, 0.9277], ["Al", 0.7928, 0.0065, 0.9399], ["O", 0.7063, 0.836, 0.9591], ["Al", 0.6403, 0.2778, 0.6735], ["O", 0.4164, 0.5871, 0.8215], ["O", 0.8394, 0.9491, 0.7439], ["Al", 0.4242, 0.7162, 0.8496], ["Al", 0.1634, 0.6616, 0.67], ["O", 0.4566, 0.3648, 0.9108], ["O", 0.4097, 0.7999, 0.8042], ["Sm", 0.6258, 0.0138, 0.8127], ["O", 0.3677, 0.3012, 0.824], ["Al", 0.1321, 0.7883, 0.7265], ["Al", 0.9325, 0.9341, 0.8315], ["Sm", 0.1787, 0.1284, 0.7343], ["Al", 0.1294, 0.1818, 0.6681], ["O", 0.7865, 0.0913, 0.6482], ["Al", 0.7441, 0.4551, 0.7751], ["O", 0.9068, 0.8394, 0.7988], ["O", 0.0333, 0.6664, 0.6976], ["Al", 0.4902, 0.2026, 0.7747], ["O", 0.1611, 0.8339, 0.8016], ["O", 0.7163, 0.8174, 0.6488], ["O", 0.6804, 0.6248, 0.9096], ["O", 0.9671, 0.1384, 0.9483], ["Al", 0.6356, 0.1671, 0.9362], ["O", 0.2959, 0.1123, 0.8768], ["Al", 0.0471, 0.3263, 0.9428], ["Al", 0.8474, 0.6006, 0.7245], ["O", 0.8724, 0.5699, 0.7999]]}, "structure_after_r2scan": {"lattice_angstrom": [[9.567, 5.524, 0.0], [-9.567, 5.524, 0.0], [0.0, 0.0, 46.009]], "sites_fractional": [["Ga", 0.0022, 0.5026, 0.6095], ["Ga", 0.1705, 0.8323, 0.6119], ["Ga", 0.003, 0.0032, 0.6077], ["Ga", 0.1726, 0.3372, 0.6105], ["Ga", 0.3338, 0.6689, 0.6104], ["Ga", 0.3282, 0.1651, 0.6083], ["Ga", 0.5022, 0.5, 0.6098], ["Ga", 0.672, 0.8326, 0.6096], ["Ga", 0.506, 0.016, 0.6104], ["Ga", 0.6777, 0.3402, 0.6075], ["Ga", 0.8331, 0.6665, 0.6096], ["Ga", 0.8273, 0.1598, 0.6102], ["N", 0.1691, 0.6681, 0.5955], ["N", 0.3332, 1.0, 0.5962], ["N", 0.1663, 0.1703, 0.594], ["N", 0.3374, 0.5042, 0.5961], ["N", 0.5046, 0.8409, 0.5987], ["N", 0.5023, 0.3322, 0.5965], ["N", 0.6665, 0.6651, 0.5952], ["N", 0.8339, 0.9988, 0.5947], ["N", 0.6722, 0.1718, 0.5942], ["N", 0.8411, 0.5073, 0.5939], ["N", 0.0036, 0.8342, 0.5972], ["N", 0.9993, 0.3311, 0.5983], ["Ga", 0.1669, 0.6672, 0.5536], ["Ga", 0.333, 0.9994, 0.5537], ["Ga", 0.1665, 0.1675, 0.5526], ["Ga", 0.3338, 0.5006, 0.5537], ["Ga", 0.5007, 0.8346, 0.5546], ["Ga", 0.5003, 0.3333, 0.5536], ["Ga", 0.6667, 0.6663, 0.5532], ["Ga", 0.8332, 1.0, 0.553], ["Ga", 0.6675, 0.167, 0.5527], ["Ga", 0.8349, 0.5015, 0.5526], ["Ga", 0.0009, 0.8329, 0.5541], ["Ga", 0.9997, 0.3327, 0.5545], ["N", 0.0, 0.5, 0.5395], ["N", 0.1667, 0.8333, 0.5395], ["N", 0.0, 0.0, 0.5395], ["N", 0.1667, 0.3333, 0.5395], ["N", 0.3333, 0.6667, 0.5395], ["N", 0.3333, 0.1667, 0.5395], ["N", 0.5, 0.5, 0.5395], ["N", 0.6667, 0.8333, 0.5395], ["N", 0.5, 0.0, 0.5395], ["N", 0.6667, 0.3333, 0.5395], ["N", 0.8333, 0.6667, 0.5395], ["N", 0.8333, 0.1667, 0.5395], ["Ga", 0.0, 0.5, 0.4969], ["Ga", 0.1667, 0.8333, 0.4969], ["Ga", 0.0, 0.0, 0.4969], ["Ga", 0.1667, 0.3333, 0.4969], ["Ga", 0.3333, 0.6667, 0.4969], ["Ga", 0.3333, 0.1667, 0.4969], ["Ga", 0.5, 0.5, 0.4969], ["Ga", 0.6667, 0.8333, 0.4969], ["Ga", 0.5, 0.0, 0.4969], ["Ga", 0.6667, 0.3333, 0.4969], ["Ga", 0.8333, 0.6667, 0.4969], ["Ga", 0.8333, 0.1667, 0.4969], ["N", 0.1667, 0.6667, 0.483], ["N", 0.3333, 1.0, 0.483], ["N", 0.1667, 0.1667, 0.483], ["N", 0.3333, 0.5, 0.483], ["N", 0.5, 0.8333, 0.483], ["N", 0.5, 0.3333, 0.483], ["N", 0.6667, 0.6667, 0.483], ["N", 0.8333, 1.0, 0.483], ["N", 0.6667, 0.1667, 0.483], ["N", 0.8333, 0.5, 0.483], ["N", 0.0, 0.8333, 0.483], ["N", 1.0, 0.3333, 0.483], ["Ga", 0.1667, 0.6667, 0.4405], ["Ga", 0.3333, 1.0, 0.4405], ["Ga", 0.1667, 0.1667, 0.4405], ["Ga", 0.3333, 0.5, 0.4405], ["Ga", 0.5, 0.8333, 0.4405], ["Ga", 0.5, 0.3333, 0.4405], ["Ga", 0.6667, 0.6667, 0.4405], ["Ga", 0.8333, 1.0, 0.4405], ["Ga", 0.6667, 0.1667, 0.4405], ["Ga", 0.8333, 0.5, 0.4405], ["Ga", 0.0, 0.8333, 0.4405], ["Ga", 1.0, 0.3333, 0.4405], ["N", 0.0, 0.5, 0.4266], ["N", 0.1667, 0.8333, 0.4266], ["N", 0.0, 0.0, 0.4266], ["N", 0.1667, 0.3333, 0.4266], ["N", 0.3333, 0.6667, 0.4266], ["N", 0.3333, 0.1667, 0.4266], ["N", 0.5, 0.5, 0.4266], ["N", 0.6667, 0.8333, 0.4266], ["N", 0.5, 0.0, 0.4266], ["N", 0.6667, 0.3333, 0.4266], ["N", 0.8333, 0.6667, 0.4266], ["N", 0.8333, 0.1667, 0.4266], ["Ga", 0.0, 0.5, 0.384], ["Ga", 0.1667, 0.8333, 0.384], ["Ga", 0.0, 0.0, 0.384], ["Ga", 0.1667, 0.3333, 0.384], ["Ga", 0.3333, 0.6667, 0.384], ["Ga", 0.3333, 0.1667, 0.384], ["Ga", 0.5, 0.5, 0.384], ["Ga", 0.6667, 0.8333, 0.384], ["Ga", 0.5, 0.0, 0.384], ["Ga", 0.6667, 0.3333, 0.384], ["Ga", 0.8333, 0.6667, 0.384], ["Ga", 0.8333, 0.1667, 0.384], ["N", 0.1667, 0.6667, 0.3701], ["N", 0.3333, 1.0, 0.3701], ["N", 0.1667, 0.1667, 0.3701], ["N", 0.3333, 0.5, 0.3701], ["N", 0.5, 0.8333, 0.3701], ["N", 0.5, 0.3333, 0.3701], ["N", 0.6667, 0.6667, 0.3701], ["N", 0.8333, 1.0, 0.3701], ["N", 0.6667, 0.1667, 0.3701], ["N", 0.8333, 0.5, 0.3701], ["N", 0.0, 0.8333, 0.3701], ["N", 1.0, 0.3333, 0.3701], ["H", 0.3333, 1.0, 0.3479], ["H", 0.1667, 0.1667, 0.3479], ["H", 0.3333, 0.5, 0.3479], ["H", 0.5, 0.8333, 0.3479], ["H", 0.6667, 0.6667, 0.3479], ["H", 0.6667, 0.1667, 0.3479], ["H", 0.8333, 0.5, 0.3479], ["H", 0.0, 0.8333, 0.3479], ["H", 1.0, 0.3333, 0.3479], ["Ga", 0.001, 0.4961, 0.9989], ["Ga", 0.1611, 0.8232, 0.0023], ["Ga", 0.0005, 0.9958, 0.0033], ["Ga", 0.1704, 0.3364, 0.0015], ["Ga", 0.3299, 0.6638, 0.9992], ["Ga", 0.3293, 0.1659, 0.0005], ["Ga", 0.5031, 0.5044, 0.0023], ["Ga", 0.6679, 0.8346, 0.9998], ["Ga", 0.4946, 0.9988, 0.998], ["Ga", 0.6598, 0.3293, 0.9984], ["Ga", 0.8366, 0.6678, 0.0005], ["Ga", 0.8222, 0.1619, 0.9977], ["N", 0.1632, 0.6589, 0.0157], ["N", 0.3279, 0.997, 0.0132], ["N", 0.1657, 0.1678, 0.0153], ["N", 0.3362, 0.5018, 0.0147], ["N", 0.5002, 0.8345, 0.0124], ["N", 0.4987, 0.3332, 0.0142], ["N", 0.6705, 0.6708, 0.0146], ["N", 0.8329, 0.0019, 0.0132], ["N", 0.6602, 0.1654, 0.0135], ["N", 0.8308, 0.4955, 0.0117], ["N", 0.9984, 0.8286, 0.0164], ["N", 0.9941, 0.326, 0.0128], ["Ga", 0.1662, 0.6651, 0.057], ["Ga", 0.333, 0.9997, 0.056], ["Ga", 0.1672, 0.1674, 0.0571], ["Ga", 0.3337, 0.5008, 0.0567], ["Ga", 0.4997, 0.8337, 0.0555], ["Ga", 0.5003, 0.3332, 0.0565], ["Ga", 0.6678, 0.6679, 0.0568], ["Ga", 0.8329, 0.0009, 0.0561], ["Ga", 0.6657, 0.1666, 0.0559], ["Ga", 0.8332, 0.4991, 0.0554], ["Ga", 0.9998, 0.8323, 0.0576], ["Ga", 0.9985, 0.3319, 0.0557], ["N", 0.0, 0.5, 0.0704], ["N", 0.1667, 0.8333, 0.0704], ["N", 0.0, 0.0, 0.0704], ["N", 0.1667, 0.3333, 0.0704], ["N", 0.3333, 0.6667, 0.0704], ["N", 0.3333, 0.1667, 0.0704], ["N", 0.5, 0.5, 0.0704], ["N", 0.6667, 0.8333, 0.0704], ["N", 0.5, 0.0, 0.0704], ["N", 0.6667, 0.3333, 0.0704], ["N", 0.8333, 0.6667, 0.0704], ["N", 0.8333, 0.1667, 0.0704], ["Ga", 0.0, 0.5, 0.1129], ["Ga", 0.1667, 0.8333, 0.1129], ["Ga", 0.0, 0.0, 0.1129], ["Ga", 0.1667, 0.3333, 0.1129], ["Ga", 0.3333, 0.6667, 0.1129], ["Ga", 0.3333, 0.1667, 0.1129], ["Ga", 0.5, 0.5, 0.1129], ["Ga", 0.6667, 0.8333, 0.1129], ["Ga", 0.5, 0.0, 0.1129], ["Ga", 0.6667, 0.3333, 0.1129], ["Ga", 0.8333, 0.6667, 0.1129], ["Ga", 0.8333, 0.1667, 0.1129], ["N", 0.1667, 0.6667, 0.1268], ["N", 0.3333, 1.0, 0.1268], ["N", 0.1667, 0.1667, 0.1268], ["N", 0.3333, 0.5, 0.1268], ["N", 0.5, 0.8333, 0.1268], ["N", 0.5, 0.3333, 0.1268], ["N", 0.6667, 0.6667, 0.1268], ["N", 0.8333, 1.0, 0.1268], ["N", 0.6667, 0.1667, 0.1268], ["N", 0.8333, 0.5, 0.1268], ["N", 0.0, 0.8333, 0.1268], ["N", 1.0, 0.3333, 0.1268], ["Ga", 0.1667, 0.6667, 0.1693], ["Ga", 0.3333, 1.0, 0.1693], ["Ga", 0.1667, 0.1667, 0.1693], ["Ga", 0.3333, 0.5, 0.1693], ["Ga", 0.5, 0.8333, 0.1693], ["Ga", 0.5, 0.3333, 0.1693], ["Ga", 0.6667, 0.6667, 0.1693], ["Ga", 0.8333, 1.0, 0.1693], ["Ga", 0.6667, 0.1667, 0.1693], ["Ga", 0.8333, 0.5, 0.1693], ["Ga", 0.0, 0.8333, 0.1693], ["Ga", 1.0, 0.3333, 0.1693], ["N", 0.0, 0.5, 0.1833], ["N", 0.1667, 0.8333, 0.1833], ["N", 0.0, 0.0, 0.1833], ["N", 0.1667, 0.3333, 0.1833], ["N", 0.3333, 0.6667, 0.1833], ["N", 0.3333, 0.1667, 0.1833], ["N", 0.5, 0.5, 0.1833], ["N", 0.6667, 0.8333, 0.1833], ["N", 0.5, 0.0, 0.1833], ["N", 0.6667, 0.3333, 0.1833], ["N", 0.8333, 0.6667, 0.1833], ["N", 0.8333, 0.1667, 0.1833], ["Ga", 0.0, 0.5, 0.2258], ["Ga", 0.1667, 0.8333, 0.2258], ["Ga", 0.0, 0.0, 0.2258], ["Ga", 0.1667, 0.3333, 0.2258], ["Ga", 0.3333, 0.6667, 0.2258], ["Ga", 0.3333, 0.1667, 0.2258], ["Ga", 0.5, 0.5, 0.2258], ["Ga", 0.6667, 0.8333, 0.2258], ["Ga", 0.5, 0.0, 0.2258], ["Ga", 0.6667, 0.3333, 0.2258], ["Ga", 0.8333, 0.6667, 0.2258], ["Ga", 0.8333, 0.1667, 0.2258], ["N", 0.1667, 0.6667, 0.2397], ["N", 0.3333, 1.0, 0.2397], ["N", 0.1667, 0.1667, 0.2397], ["N", 0.3333, 0.5, 0.2397], ["N", 0.5, 0.8333, 0.2397], ["N", 0.5, 0.3333, 0.2397], ["N", 0.6667, 0.6667, 0.2397], ["N", 0.8333, 1.0, 0.2397], ["N", 0.6667, 0.1667, 0.2397], ["N", 0.8333, 0.5, 0.2397], ["N", 0.0, 0.8333, 0.2397], ["N", 1.0, 0.3333, 0.2397], ["H", 0.3333, 1.0, 0.2619], ["H", 0.1667, 0.1667, 0.2619], ["H", 0.3333, 0.5, 0.2619], ["H", 0.5, 0.8333, 0.2619], ["H", 0.6667, 0.6667, 0.2619], ["H", 0.6667, 0.1667, 0.2619], ["H", 0.8333, 0.5, 0.2619], ["H", 0.0, 0.8333, 0.2619], ["H", 1.0, 0.3333, 0.2619], ["O", 0.3238, 0.4218, 0.8731], ["O", 0.4167, 0.6498, 0.7552], ["O", 0.4327, 0.0349, 0.781], ["O", 0.2264, 0.7562, 0.7514], ["O", 0.06, 0.9884, 0.9663], ["O", 0.2496, 0.6403, 0.7022], ["Al", 0.1844, 0.185, 0.8044], ["O", 0.0173, 0.4688, 0.9589], ["O", 0.3287, 0.2116, 0.9613], ["O", 0.2944, 0.185, 0.7736], ["Al", 0.5321, 0.3657, 0.8341], ["O", 0.6068, 0.511, 0.857], ["O", 0.1401, 0.1519, 0.9112], ["O", 0.0123, 0.5361, 0.6496], ["Al", 0.1422, 0.1576, 0.9497], ["Al", 0.3727, 0.3307, 0.6677], ["Al", 0.2971, 0.8598, 0.7835], ["O", 0.2461, 0.672, 0.8586], ["Al", 0.9463, 0.3651, 0.7603], ["O", 0.7119, 0.9608, 0.696], ["O", 0.3018, 0.6506, 0.9612], ["O", 0.8691, 0.4737, 0.8711], ["Al", 0.8323, 0.9821, 0.6657], ["O", 0.8058, 0.6375, 0.6493], ["O", 0.4906, 0.0808, 0.9065], ["Al", 0.9307, 0.2333, 0.8221], ["O", 0.7656, 0.4366, 0.6983], ["Al", 0.6923, 0.6807, 0.9459], ["O", 0.6492, 0.8561, 0.7834], ["O", 0.2434, 0.2374, 0.6966], ["O", 0.8679, 0.2735, 0.7916], ["O", 0.0388, 0.6221, 0.9115], ["Al", 0.9339, 0.4397, 0.904], ["O", 0.1083, 0.0329, 0.8312], ["O", 0.5815, 0.3347, 0.7999], ["O", 0.7563, 0.2874, 0.9087], ["O", 0.8522, 0.0456, 0.8176], ["Sm", 0.6441, 0.7336, 0.7349], ["O", 0.1926, 0.952, 0.7186], ["O", 0.7264, 0.97, 0.9056], ["O", 0.7382, 0.1257, 0.9588], ["Al", 0.1637, 0.6505, 0.9431], ["Al", 0.4729, 0.7151, 0.7906], ["O", 0.9725, 0.1104, 0.6941], ["O", 0.7439, 0.3738, 0.6452], ["Al", 0.0273, 0.8373, 0.9453], ["O", 0.5712, 0.8941, 0.8496], ["O", 0.688, 0.5644, 0.7526], ["Al", 0.8687, 0.5365, 0.6672], ["Sm", 0.8414, 0.6665, 0.8778], ["Al", 0.7273, 0.2959, 0.7257], ["O", 0.5133, 0.6912, 0.8789], ["O", 0.8493, 0.4515, 0.7495], ["O", 0.5729, 0.2541, 0.8568], ["O", 0.0467, 0.3771, 0.9079], ["Al", 0.2914, 0.4251, 0.8358], ["Al", 0.3599, 0.9477, 0.9295], ["O", 0.8132, 0.8474, 0.8599], ["O", 0.6462, 0.1687, 0.6972], ["O", 0.8508, 0.7022, 0.9605], ["O", 0.1201, 0.4565, 0.7534], ["Al", 0.2518, 0.6113, 0.7406], ["Al", 0.2884, 0.2706, 0.8921], ["Al", 0.6204, 0.0298, 0.6739], ["Al", 0.1771, 0.7249, 0.8852], ["Al", 0.1945, 0.93, 0.8358], ["Al", 0.8532, 0.9717, 0.7815], ["O", 0.1139, 0.8382, 0.8691], ["O", 0.5094, 0.4941, 0.6505], ["Al", 0.4862, 0.3524, 0.947], ["O", 0.1933, 0.8294, 0.6521], ["O", 0.9931, 0.0255, 0.6473], ["O", 0.1183, 0.3029, 0.8241], ["O", 0.7652, 0.6825, 0.7015], ["O", 0.2031, 0.3344, 0.6499], ["Al", 0.5144, 0.5341, 0.8867], ["O", 0.5937, 0.2763, 0.7485], ["O", 0.2924, 0.7809, 0.9153], ["O", 0.7959, 0.2081, 0.8468], ["O", 0.847, 0.2302, 0.7335], ["O", 0.1162, 0.7603, 0.9641], ["Al", 0.742, 0.2967, 0.869], ["Al", 0.1284, 0.9856, 0.8971], ["Al", 0.8406, 0.082, 0.7193], ["O", 0.1871, 0.3358, 0.9613], ["O", 0.6151, 0.3059, 0.9573], ["O", 0.5337, 0.0968, 0.648], ["Al", 0.408, 0.7136, 0.6816], ["O", 0.4749, 0.0163, 0.9586], ["Al", 0.67, 0.8612, 0.8762], ["O", 0.304, 0.6553, 0.6498], ["O", 0.2846, 0.1561, 0.6473], ["O", 0.4831, 0.2771, 0.6832], ["O", 0.0396, 0.1168, 0.7793], ["Al", 0.4338, 0.103, 0.8719], ["O", 0.525, 0.6621, 0.692], ["O", 0.5506, 0.5226, 0.9626], ["O", 0.9635, 0.7361, 0.7487], ["O", 0.4544, 0.8897, 0.6829], ["O", 0.3733, 0.9939, 0.8416], ["O", 0.9605, 0.8529, 0.911], ["Al", 0.9572, 0.7359, 0.7878], ["Sm", 0.3376, 0.0264, 0.6797], ["Al", 0.6605, 0.6523, 0.6691], ["O", 0.2087, 0.9582, 0.9271], ["Al", 0.7874, 0.0117, 0.94], ["O", 0.7032, 0.8409, 0.9591], ["Al", 0.6296, 0.2801, 0.6722], ["O", 0.4079, 0.5969, 0.822], ["O", 0.8509, 0.9646, 0.7432], ["Al", 0.4165, 0.7233, 0.8503], ["Al", 0.1571, 0.6644, 0.6698], ["O", 0.4484, 0.3712, 0.911], ["O", 0.3959, 0.8073, 0.8038], ["Sm", 0.6053, 0.0345, 0.8133], ["O", 0.3524, 0.3098, 0.8247], ["Al", 0.1085, 0.775, 0.727], ["Al", 0.9195, 0.9418, 0.8314], ["Sm", 0.1332, 0.1053, 0.7363], ["Al", 0.1151, 0.1729, 0.6685], ["O", 0.7719, 0.0888, 0.6483], ["Al", 0.7223, 0.4557, 0.7765], ["O", 0.8907, 0.8457, 0.7986], ["O", 0.0199, 0.6601, 0.6968], ["Al", 0.4618, 0.2027, 0.7739], ["O", 0.141, 0.833, 0.802], ["O", 0.7084, 0.8157, 0.6491], ["O", 0.6713, 0.6288, 0.9099], ["O", 0.9612, 0.1422, 0.9497], ["Al", 0.6295, 0.1712, 0.9362], ["O", 0.2867, 0.1213, 0.877], ["Al", 0.042, 0.33, 0.9433], ["Al", 0.8206, 0.5908, 0.7258], ["O", 0.8481, 0.5726, 0.8014]]}, "definitions": "The barrier for holes is the channel's valence edge less the insulator's, and that for electrons is the insulator's conduction edge less the channel's. By our own rule, the glass's valence edge passes over one filled level for every 20 anions, which in oxides usually puts it 0.2 to 0.7 eV under the highest, and with nitrogen can put it further. Its conduction edge passes over up to as many empty levels that are spread over fewer than ten atoms.", "run_times": ["r²SCAN and HSE06 on the channel's crystal in our DFT code (4 atoms): 11 s on 16 vCPUs (Intel Xeon).", "melt, quench and vibrations of the glass with PET-MAD, 6 runs (120 atoms): 2,503 to 2,687 s each on 4 vCPUs (AMD EPYC).", "r²SCAN relaxation of the glass in our DFT code, 6 runs (120 atoms): 153 to 387 s each on 16 vCPUs (AMD EPYC, Intel Xeon).", "levels of the glass in our DFT code, once with HSE06 and twice with dielectric-dependent PBE0, 6 runs (120 atoms): 153 to 725 s each on 16 vCPUs (AMD EPYC, Intel Xeon).", "melt and quench of the insulator on the channel with PET-MAD, 10 runs (302 atoms): 1,101 to 1,780 s each on 16 vCPUs (AMD EPYC, Intel Xeon).", "r²SCAN relaxation of the stack in our DFT code, 10 runs (392 atoms): 353 to 1,156 s each on 16 vCPUs (AMD EPYC, Intel Xeon)."]}